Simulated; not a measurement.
{"formula": "LaVI5O16", "space_group": "P2_1/c", "property": "relaxed structure and ground state", "method": {"name": "PBE+U (U = 2.4 eV on V)", "program": "dft", "in_general": "The crystal is relaxed with density functional theory in a plane-wave PAW code, using PBE+U, with spin. That is PBE, a GGA functional, with Dudarev's U of 2.4 eV on V, 2.8 eV on Cr, 3.9 eV on Mn, 3.5 eV on Fe, 3.32 eV on Co, 6.2 eV on Ni, 4.38 eV on Mo and 6.2 eV on W. DFT starts from a learned potential's guess (PET-MAD or PET-OMat) where that lies near the starting structure, and from the starting structure too where the guess goes far. A few collinear magnetic orders are tried wherever a moment survives, and the relaxation keeps the starting symmetry unless such an order, or an order of the orbitals, lowers it. All this is at 0 K, for perfectly ordered crystals, without zero-point energy, spin–orbit coupling or long-range dispersion forces. Each U acts on the metal's d orbitals, made orthogonal to its neighbours' orbitals. The values are those that Wang et al. use (2021, Sci. Rep. 11, 15496), but we refitted V's, Cr's and Fe's to measured enthalpies, since theirs act on other orbitals and are too strong on these. With a U the d electrons can settle in several states. So where a magnetic ion's electrons have a choice of orbitals, or a magnet has little or no gap, the DFT code searches for the lowest state within the cell. Where its orbitals have less symmetry than the crystal, the atoms are free to follow.", "caveats": ["The reference energies of O₂, F₂, Cl₂ and each metal with a U, and most values of U, were fitted to measured formation enthalpies, which may have included this crystal's."]}, "caution": "Some of these results are doubtful; see the notes after them.", "structure": {"cell": {"a": 7.632, "b": 18.411, "c": 12.831, "beta": 124.17}, "sites": [["La", "4e", 0.0074, 0.234, 0.2559], ["V", "4e", 0.4967, 0.5015, 0.7705], ["I", "4e", 0.0285, 0.5065, 0.2466], ["I", "4e", 0.13, 0.6303, 0.5555], ["I", "4e", 0.3107, 0.3252, 0.0974], ["I", "4e", 0.3483, 0.663, 0.0672], ["I", "4e", 0.4597, 0.1239, 0.0658], ["O", "4e", -0.0035, 0.0959, 0.2015], ["O", "4e", 0.0473, 0.1762, 0.4484], ["O", "4e", 0.1052, 0.0492, 0.8831], ["O", "4e", 0.1789, 0.6607, 0.8959], ["O", "4e", 0.2005, 0.699, 0.4799], ["O", "4e", 0.2144, 0.6824, 0.697], ["O", "4e", 0.2496, 0.1934, 0.9782], ["O", "4e", 0.2587, 0.218, 0.7059], ["O", "4e", 0.288, 0.0768, 0.6241], ["O", "4e", 0.3101, 0.5231, 0.2964], ["O", "4e", 0.323, 0.5637, 0.0833], ["O", "4e", 0.3104, 0.5148, 0.7956], ["O", "4e", 0.3519, 0.088, 0.1543], ["O", "4e", 0.349, 0.6868, 0.3126], ["O", "4e", 0.3674, 0.5726, 0.6177], ["O", "4e", 0.3917, 0.1697, 0.41]], "relaxed_in": "PBE+U (U = 2.4 eV on V)", "starting_structure": "a measured one from the Crystallography Open Database", "before_relaxation": {"space_group": "P2_1/c", "cell": {"a": 7.562, "b": 18.102, "c": 12.624, "beta": 124.26}, "sites": [["La", "4e", 0.0119, 0.2338, 0.2602], ["V", "4e", 0.4961, 0.5013, 0.7682], ["I", "4e", 0.0297, 0.5051, 0.2408], ["I", "4e", 0.1288, 0.6293, 0.5518], ["I", "4e", 0.3129, 0.3264, 0.1024], ["I", "4e", 0.3457, 0.6629, 0.0658], ["I", "4e", 0.4579, 0.1247, 0.0631], ["O", "4e", 0.0091, 0.0928, 0.2105], ["O", "4e", 0.0487, 0.1763, 0.4525], ["O", "4e", 0.0943, 0.0515, 0.8741], ["O", "4e", 0.1725, 0.6612, 0.8931], ["O", "4e", 0.2021, 0.6964, 0.4763], ["O", "4e", 0.2177, 0.6822, 0.6935], ["O", "4e", 0.25, 0.1943, 0.9741], ["O", "4e", 0.267, 0.2214, 0.7094], ["O", "4e", 0.2819, 0.0786, 0.6346], ["O", "4e", 0.3116, 0.5223, 0.3], ["O", "4e", 0.318, 0.5646, 0.0859], ["O", "4e", 0.3306, 0.5186, 0.8061], ["O", "4e", 0.3479, 0.0881, 0.1507], ["O", "4e", 0.3518, 0.6863, 0.3128], ["O", "4e", 0.359, 0.57, 0.6107], ["O", "4e", 0.3959, 0.1667, 0.412]]}}, "values": {"volume_Å3_per_atom": 16.21, "density_g_per_cm3": 4.81, "formation_energy_eV_per_atom": -1.268, "band_gap_eV": 2.14, "least_direct_gap_eV": 2.16, "magnetic_order": "ferromagnetic", "net_spin_moment_μB_per_formula_unit": 1.0, "largest_atomic_spin_moment_μB": 0.72}, "measured": ["The calculation began from the structure of COD 7026263 (Sun et al., Dalton Transactions, 2010, doi:10.1039/c0dt00305k)."], "notes_on_the_results": {"notes": ["Relaxed LaVO(IO₃)₅: space group P2_1/c, 92 atoms in the primitive cell, 16.21 Å³ per atom, 4.81 g/cm³", "Neighbours: La has 9 O at 2.50 to 2.72 Å. V has 6 O (1 at 1.64 and 5 at 1.99 to 2.13 Å) [VO₆ octahedron, uneven bonds, angles 76 to 104°]. I1 has 4 O (2 at 1.82, 1 at 1.89 and 1 at 2.36 Å) [IO₃ trigonal pyramid]. I2, I3 and I4 have 3 O at 1.82 to 1.86 Å [IO₃ trigonal pyramid]. I5 has 4 O (1 at 1.83, 2 at 1.86 and 1 at 2.48 Å) [IO₃ trigonal pyramid]. O1, O2, O4, O5, O6, O7, O8, O14 and O16 have 1 I at 1.82 to 1.86 Å and 1 La at 2.50 to 2.72 Å. O3 has 1 I at 1.82 Å. O9, O11, O13 and O15 have 1 I at 1.85 to 1.86 Å and 1 V at 1.99 to 2.09 Å (I–O–V 119 to 132°). O10 has 2 I at 1.89 and 2.48 Å and 1 V at 2.13 Å. O12 has 1 V at 1.64 Å and 1 I at 2.36 Å (V–O–I 153°).", "DFT ends in this structure both from the starting structure and from a learned potential's guess.", "Formation energy: −1.268 eV per atom, from double hcp La (space group P6_3/mmc), V's fitted energy, solid I₂ (space group Cmce) and O₂'s fitted energy.", "Magnetism: undecided, since a doubled cell would be over our limit of 160 atoms, and so no order that alternates from cell to cell was tried. The results here are for the lowest order that was found without doubling the cell, which is ferromagnetic, with a net moment of 1.00 μB per formula unit (μ₀M = 0.031 T). There too, the lowest states are too close to rank with confidence. The moments within atomic spheres, whose radii are about 0.4 of each atom's shortest bond and so grow with it, are V 0.72, O12 −0.09 μB.", "This is the lowest state found from six collinear starts. On the structure relaxed from parallel spins, rougher runs with fewer k-points give the states these energies in meV per V, by the share of V–V pairs that are opposed: parallel, 0; none at 5.86 Å and all at 9.22 Å, 0.0; half at 5.86 Å and half at 9.22 Å, 0.0; all at 5.86 Å and all at 9.22 Å, +0.1. With the full k-points, and relaxed only where that promised a gain, the best other state lies within 0.1 meV per V of it. The list leaves out further states, from +0.1 up.", "Occupations of the d shells' natural orbitals, out of 1 for each spin, with U = 2.4 eV on V: V, majority 0.98, 0.36, 0.28 × 2, 0.25 and minority 0.32, 0.23, 0.22, 0.21, 0.08.", "These electrons may settle in several states, and this is the lowest that a search found in this cell.", "Band gap (PBE+U): 2.14 eV, indirect, from the zone-boundary point k = (0.5, 0, −0.5) to the zone-boundary point k = (0.5, 0, 0). At their nearest, the two edges' k-points lie 0.30 Å⁻¹ apart. Both edges belong to the majority spin. The least direct gap within one spin is 2.16 eV, at the zone-boundary point k = (0.5, 0, 0). Here k is in the reciprocal axes of the conventional cell."]}, "run_times": {"this_calculation": ["The learned potential PET-OMat, first guess at the structure, which DFT may not use (92 atoms): 17 s on 4 vCPUs (Intel Xeon).", "PBE+U single point, 15 runs (92 atoms): from 19 s (6 k-points, light settings) to 3.0 min (24 k-points, spin-polarised) on 16 vCPUs (Intel Xeon), summing to 18 min.", "PBE+U search for the lowest filling of the orbitals, 3 runs (92 atoms, 4 k-points, spin-polarised, light settings): 74 s to 2.2 min each on 16 vCPUs (Intel Xeon), summing to 5.6 min.", "PBE+U relaxation, 2 runs (92 atoms, 6 k-points, spin-polarised): 1.9 min (7 steps) and 3.6 min (10 steps) on 16 vCPUs (Intel Xeon).", "PBE+U single point with band energies, 2 runs (92 atoms, 24 k-points, spin-polarised): 2.1 min (bands at 20 k-points) and 3.0 min (bands at 30 k-points) on 16 vCPUs (Intel Xeon).", "Together these used 9.1 vCPU-hours."]}}